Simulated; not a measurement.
{"formula": "La2CoSi", "space_group": "P2_1/m", "property": "a calculation that gave no result", "of": {"calculation": "a calculation of field gradients", "settings": {"element": "Co", "spin_orbit": false}}, "method": {"name": "a calculation of field gradients, for the crystal as relaxed in r²SCAN", "program": "dft"}, "notes": ["The remaining notes are on the crystal's structure and ground state.", "r²SCAN puts the magnetic metals Cr, Fe and Co too low in energy beside many of their compounds, so one that has been made can seem unstable, most of all where that element is among its competing phases.", "r²SCAN can give a metal moments that are too large, or that the real one lacks, and can choose the wrong order."], "caution": "The crystal's structure or ground state is in some doubt; see the notes after the results.", "structure": {"cell": {"a": 6.054, "b": 4.329, "c": 8.206, "beta": 109.89}, "sites": [["La", "2e", 0.2281, 0.25, 0.4181], ["La", "2e", 0.2311, 0.25, 0.9568], ["Co", "2e", 0.4942, 0.25, 0.7531], ["Si", "2e", 0.6578, 0.25, 0.2883]], "relaxed_in": "r²SCAN", "starting_structure": "a calculated one from the Alexandria database"}, "ground_state": {"method": "r²SCAN", "program": "dft", "energy_above_hull_meV_per_atom": 89, "magnetic_order": "antiferromagnetic"}, "notes_on_the_results": {"notes": ["The electrons settled in another state when they were calculated again.", "The remaining notes are on the crystal's structure and ground state.", "Another structure of this formula, one from Alexandria in space group R3m, lies 32 meV per atom below the crystal."]}, "run_times": {"this_calculation": ["r²SCAN single point with electric field gradients, 3 runs (16 atoms, spin-polarised): from 3.7 min (224 k-points) to 10 min (480 k-points) on 16 vCPUs (Intel Xeon), summing to 20 min."]}}